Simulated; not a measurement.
{"title": "Bi dissolved in Nb₂N", "series": ["Bi in conducting nitrides, on a metal's site", "Bi in conducting nitrides, on a non-metal's site", "Guests in Nb₂N, on the N site", "Guests in Nb₂N, on the Nb site"], "method": "Plane-wave PAW DFT in our DFT code, in a neutral periodic cell of the ideal crystal, of fixed size, at 0 K, with no zero-point energy or spin–orbit coupling. The learned potential PET-OMat-S 1.0 proposed starting structures, and gives none of the values. r²SCAN relaxed them with quicker settings: a 2×2×2 k-mesh, a smearing of 0.2 eV, coarser grids, larger cores for a host's late metals, and plane waves that fade out around 390 eV. r²SCAN's energies are single points at those structures, on a 6×6×6 mesh (interpolated from a coarser one) with that cutoff at 510 eV and a search for lower electronic and magnetic states, and are extrapolated from a smearing of 0.1 eV to none. PBEsol, RPBE and optB86b-vdW gave single points on the coarse mesh, with spin only where r²SCAN has moments and with those structures stretched to each one's own lattice, and take r²SCAN's correction for the mesh.", "definitions": "A solution energy is that of putting one guest atom in the crystal, and is positive where that costs energy. The guest comes from rhombohedral Bi. A removed host atom goes to a reservoir at either of two limits. Each is where the host meets that pure element (body-centred cubic Nb; N₂ gas) or, if that comes first, where the other element's vacancies cost nothing. Each method has its own limits, which are named as in r²SCAN. These are outer bounds, which ignore antisites, the host's other compounds and any that the guest would form. A relaxation volume is by how much the defect would swell the crystal at a fixed shape (which the bulk modulus also assumes), from the cell's pressure. The strain energy is roughly what that swelling would take off the solution energy, and hasn't been taken off. A route's highest saddle includes the making of any vacancy, and so is its activation energy in equilibrium, along its easiest direction. Routes and sites that aren't listed aren't compared, and may be lower.", "known_errors": "These solution energies haven't been checked against measurements. In compounds, activation energies were on average 51% off the measured ones, and 9 of 10 were too high. That misses our mark for the values. In tests, a final mesh 1.6 times as dense moved 9 solution energies by 0.03 eV on average (0.9% of their size, and 0.06 eV at most). Cells of twice the size moved 15 solution energies by 0.05 eV on average (1.4% of their size, and 0.19 eV at most). VASP in our DFT code's place moved 9 solution energies by 0.01 eV on average (0.3% of their size, and 0.03 eV at most).", "doubts": ["Some of these results are doubtful; see the notes after them."], "host": {"name": "Nb₂N", "structure": "ε-Fe₂N type, a hexagonal metal with half its octahedral holes filled", "space_group": "P-31m (162)", "r²SCAN lattice constants, Å": [5.304, 5.304, 4.977], "r²SCAN bulk modulus, GPa": 270, "supercell": "108 sites, at least 11.72 Å from their images", "formation energy, eV per atom": {"r²SCAN": -1.05, "PBEsol": -1.07, "RPBE": -0.81, "optB86b-vdW": -1.05}, "r²SCAN mean Bader charges, e": {"Nb": 0.89, "N": -1.78}, "r²SCAN chemical potentials, in eV from the pure elements'": {"Nb-rich": {"Nb": 0.0, "N": -3.15}, "N-rich": {"Nb": -1.58, "N": 0.0}}}, "sites": {"on the Nb site": {"solution energy, eV": {"against pure Nb": {"r²SCAN": 4.9, "PBEsol": 4.69, "RPBE": 4.66, "optB86b-vdW": 4.69}, "Nb-rich": {"r²SCAN": 4.9, "PBEsol": 4.69, "RPBE": 4.66, "optB86b-vdW": 4.69}, "N-rich": {"r²SCAN": 3.32, "PBEsol": 3.08, "RPBE": 3.45, "optB86b-vdW": 3.12}}, "agreement": "r²SCAN, PBEsol, RPBE and optB86b-vdW put its value against pure Nb from 4.66 to 4.90 eV, a spread of 5% of r²SCAN's value.", "in r²SCAN": {"guest's nearest atoms' distances, Å": {"N": [2.39, 2.5, 2.5], "Nb": [2.93, 2.98, 2.98, 3.05, 3.05]}, "guest's Bader charge, e": -0.07, "guest's Bader volume, Å³": 21.2, "guest's moment, μB": 0.0, "relaxation volume, Å³": 8.7, "those distances in the perfect crystal, Å": {"N": [2.16, 2.17, 2.17]}, "guest's distance from the site, Å": 0.16, "largest move of a host atom, Å": 0.28, "strain energy of the fixed cell, eV": 0.04, "atoms around the guest (x y z from it, Å)": "N -1.02 1.76 1.26; N 1.96 0.04 -1.55; N -1.02 -1.67 -1.55; Nb 0.87 -1.51 2.35; Nb 0.85 1.61 2.36; Nb -1.82 0.07 2.36; Nb 2.65 -1.48 -0.20; Nb -0.04 -3.04 -0.20; Nb -0.02 3.11 -0.11; Nb -2.68 1.57 -0.11; Nb 2.68 1.57 -0.19; Nb -2.70 -1.54 -0.19; Nb 0.89 -1.53 -2.64; Nb 0.91 1.52 -2.68; Nb -1.77 -0.02 -2.68"}}, "on the N site": {"solution energy, eV": {"against pure N": {"r²SCAN": 10.63, "PBEsol": 10.83, "RPBE": 9.91, "optB86b-vdW": 10.66}, "Nb-rich": {"r²SCAN": 7.47, "PBEsol": 7.61, "RPBE": 7.48, "optB86b-vdW": 7.51}, "N-rich": {"r²SCAN": 10.63, "PBEsol": 10.83, "RPBE": 9.91, "optB86b-vdW": 10.66}}, "agreement": "r²SCAN, PBEsol, RPBE and optB86b-vdW put its value against pure N from 9.91 to 10.83 eV, a spread of 9% of r²SCAN's value.", "in r²SCAN": {"guest's nearest atoms' distances, Å": {"Nb": [2.58, 2.58, 2.59, 2.59, 2.7, 2.7, 3.32, 3.32], "N": [3.0, 3.01]}, "guest's Bader charge, e": -0.96, "guest's Bader volume, Å³": 23.1, "guest's moment, μB": 0.0, "relaxation volume, Å³": 28.1, "those distances in the perfect crystal, Å": {"Nb": [2.17, 2.17, 2.17, 2.17, 2.17, 2.17]}, "guest's distance from the site, Å": 0.49, "largest move of a host atom, Å": 0.77, "strain energy of the fixed cell, eV": 0.46, "atoms around the guest (x y z from it, Å)": "Nb 0.37 -1.92 1.68; Nb 1.85 0.65 -1.68; Nb -1.40 -1.63 -1.45; Nb 0.71 2.04 1.44; Nb -2.32 0.34 1.35; Nb -1.45 1.84 -1.35; N -0.47 -2.97 -0.03; N 2.33 1.90 0.03; Nb 1.35 -2.77 -1.24; Nb 3.07 0.22 1.24", "each Wyckoff site's energy over the lowest, with the quicker settings, eV": [["1a", 0.87], ["2d", 0.0]]}}}, "compared": {"Nb-rich": {"lowest of these sites": {"r²SCAN": "Nb site", "PBEsol": "Nb site", "RPBE": "Nb site", "optB86b-vdW": "Nb site"}, "each route's highest saddle over the guest on its lowest site, eV": {"by Nb vacancies": {"r²SCAN": 5.46, "PBEsol": 5.82, "RPBE": 5.1, "optB86b-vdW": 5.59}}}, "N-rich": {"lowest of these sites": {"r²SCAN": "Nb site", "PBEsol": "Nb site", "RPBE": "Nb site", "optB86b-vdW": "Nb site"}, "each route's highest saddle over the guest on its lowest site, or in a pair with a vacancy where that lies lower, eV": {"by Nb vacancies": {"r²SCAN": 4.26, "PBEsol": 4.3, "RPBE": 4.01, "optB86b-vdW": 4.17}}, "such a pair's depth under the lowest site, with its vacancy paid for and with no clusters, eV": {"on Nb sites": {"r²SCAN": 0.38, "PBEsol": 0.09, "RPBE": 0.13, "optB86b-vdW": 0.16}}}}, "notes_on_the_results": {"doubts": ["The route by Nb vacancies has doubts, which its own record lists."]}, "run_times": ["r²SCAN relaxation of the perfect supercell, in our DFT code (108 atoms): 61 s on 16 vCPUs (AMD EPYC).", "r²SCAN single points at the full cutoff, on the fine mesh with a search for lower electronic states, and on the coarse mesh, in our DFT code (108 atoms): 679 s on 16 vCPUs (AMD EPYC).", "single points in PBEsol, RPBE, optB86b-vdW, in our DFT code (108 atoms): 146 s on 8 vCPUs (AMD EPYC).", "relaxations of a reference crystal or molecule in each functional, in our DFT code, 8 runs (1 to 9 atoms): 7 to 87 s each on 8 vCPUs (AMD EPYC).", "a search for single sites' forms with the learned potential PET-OMat-S 1.0, which only proposes structures, 2 runs (108 atoms): 60 to 210 s each on 4 vCPUs (AMD EPYC).", "r²SCAN relaxations of one site, in our DFT code, 2 runs (108 atoms): 115 to 508 s each on 8 vCPUs (AMD EPYC 9755).", "r²SCAN single points at the full cutoff, on the fine mesh with a search for lower electronic states, and on the coarse mesh, in our DFT code, 2 runs (108 atoms): 34 to 42 s each on one H100.", "single points in PBEsol, RPBE, optB86b-vdW, in our DFT code, 2 runs (108 atoms): 11 to 12 s each on one H100."]}